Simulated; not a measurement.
{"series": "Zn in place of the X (X is the site's own atom), at the dangling bond that H160 leaves in a stack of Si₃N₄ on the polar faces of Al₀.₂₅Ga₀.₇₅N, and in stacks of the same bonding, by the channel's share of Al", "what_changes": "the channel's share of Al", "about": "These values are gathered from the members' own records, and the series may have further members that aren't given here. A pair of members is compared in the methods that have both. The methods disagree on it if two put it in opposite orders, each by more than any stated margin, and it's otherwise too close to tell if one is within that margin. Signs are counted likewise. A percentage is null where the mean size is within the margin. Agreement between methods doesn't show that they're right.", "quantities": [{"quantity": "the energy that passivation takes up, in eV, with atoms exchanged with their elements and the Fermi level at mid-gap in the material that each member names", "methods_and_checks": [{"for": ["0%: a dangling bond on Ga, backed by three N, with GaN"], "about": "Plane-wave PAW DFT, with waves that fade out about a cutoff of 510 eV and end at 561, the one k-point (¼, ¼, ¼) and 0.01 eV of Gaussian smearing. The meta-GGA r²SCAN and the screened hybrid HSE06 each relaxed all the atoms, at a fixed lattice. The learned potential PET-MAD proposed the forms. Each defect is in its lowest held charge, and a group such as OH is whole unless a note says otherwise. A layer's band edges are calculated apart, in the same functional on a k-mesh, and lined up by the potential at its inner atoms. They are the bulk material's, and lack a thin layer's confinement, though a monolayer's are those of the lone sheet. A crystal's have r²SCAN's shift from spin–orbit coupling, which nothing else has, and a glass's lie in the tails of its bands. Against 10 measured activation energies of H₂'s reaction with dangling bonds and of the H's loss, with zero-point terms, HSE06 was 0.35 eV off on average (16% of their size). That missed our marks, but beat predicting no change between like cases. The others' mean misses were: HISS 0.36 eV (17%), r²SCAN 0.39 eV (18%). At the Si and Ge of a channel, its barriers counted from H₂ in the gas were on average 0.33 eV too low (21%), and its energies to free an H atom 0.48 eV too high (18%). Some of the measured barriers count from H₂ dissolved in the oxide, which could move that first error by 0.1 eV (6%) either way. Those are all in Si, SiGe, SiC or SiO₂, and no other material's, passivant's or step's energy was checked. r²SCAN's anharmonic X–H stretches were on average 2.6% from 12 measured ones, some of them on free surfaces. That failed our check, as it did no better between like cases than predicting no change. Against 10 measured levels of dangling bonds at Si and SiC under SiO₂, HSE06 was 0.58 eV off on average (28% of the gap). That failed our check, as it did no better between like cases than predicting no change. On Si its +1/0 levels were on average 0.31 eV too low (28%), and its 0/−1 levels 0.13 eV too high (12%). On SiC those of a C adatom over a second-layer C, which may not be the measured centre, were 2.01 eV too high (62%). On the hollow site, which was tried afterwards, its +1/0 level was 0.43 eV too low (13%), and its 0/−1 level 0.92 eV too high (28%). Against 46 measured levels of main-group defects in bulk crystals, placed in the middle of such stacks' channels, HSE06 gave a value for 43, and was 0.13 eV off on average (7% of the gap). That missed our marks, but beat predicting no change between like cases. Against 24 measured levels of transition metals placed likewise, HSE06 was 0.18 eV off on average (13% of the gap). That passed our check. Against 9 measured levels in insulators, which are less surely assigned, HSE06 gave a value for 7, and was 0.54 eV off on average (8% of the insulator's calculated gap), mostly too low. That missed our marks, but beat predicting no change between like cases. Against 36 measured valence offsets at insulators, HSE06 was 0.73 eV off on average (36% of their size), mostly too low. That missed our marks, but beat predicting no change between like cases. HSE06's isotropic hyperfine couplings were a median of 22% from 9 measured ones. That missed our marks, but beat predicting no change between like cases. For Si₃N₄ on the polar faces of GaN, the HSE06 barrier for holes from amorphous Si₃N₄ into GaN, at its (0001) face, is 0.10 eV (23%) over the median of 4 laboratories' measurements, which span 1.6 eV. For Si₃N₄ on the polar faces of GaN, the HSE06 barrier for holes from GaN into amorphous Si₃N₄, at its (000-1) face, is 0.51 eV (11% of the latter layer's calculated gap) under the median of 2 laboratories' measurements. At the nitride's K centre (a dangling bond on Si with three N behind it), HSE06 had the neutral's spin on that Si, as measured, at 6 of 6 sites, and the measured negative U at 2 of 6 sites (with no value at 1). The mean of its two levels was 1.22 eV too low (27% of the gap). This is no independent check. "}, {"for": ["25%: a dangling bond on Ga, backed by three N, with Al₀.₂₅Ga₀.₇₅N"], "about": "Plane-wave PAW DFT, with waves that fade out about a cutoff of 510 eV and end at 561, the one k-point (¼, ¼, ¼) and 0.01 eV of Gaussian smearing. The meta-GGA r²SCAN and the screened hybrid HSE06 each relaxed all the atoms, at a fixed lattice. The learned potential PET-MAD proposed the forms. Each defect is in its lowest held charge, and a group such as OH is whole unless a note says otherwise. A layer's band edges are calculated apart, in the same functional on a k-mesh, and lined up by the potential at its inner atoms. They are the bulk material's, and lack a thin layer's confinement, though a monolayer's are those of the lone sheet. A crystal's have r²SCAN's shift from spin–orbit coupling, which nothing else has, and a glass's lie in the tails of its bands. Against 10 measured activation energies of H₂'s reaction with dangling bonds and of the H's loss, with zero-point terms, HSE06 was 0.35 eV off on average (16% of their size). That missed our marks, but beat predicting no change between like cases. The others' mean misses were: HISS 0.36 eV (17%), r²SCAN 0.39 eV (18%). At the Si and Ge of a channel, its barriers counted from H₂ in the gas were on average 0.33 eV too low (21%), and its energies to free an H atom 0.48 eV too high (18%). Some of the measured barriers count from H₂ dissolved in the oxide, which could move that first error by 0.1 eV (6%) either way. Those are all in Si, SiGe, SiC or SiO₂, and no other material's, passivant's or step's energy was checked. r²SCAN's anharmonic X–H stretches were on average 2.6% from 12 measured ones, some of them on free surfaces. That failed our check, as it did no better between like cases than predicting no change. Against 10 measured levels of dangling bonds at Si and SiC under SiO₂, HSE06 was 0.58 eV off on average (28% of the gap). That failed our check, as it did no better between like cases than predicting no change. On Si its +1/0 levels were on average 0.31 eV too low (28%), and its 0/−1 levels 0.13 eV too high (12%). On SiC those of a C adatom over a second-layer C, which may not be the measured centre, were 2.01 eV too high (62%). On the hollow site, which was tried afterwards, its +1/0 level was 0.43 eV too low (13%), and its 0/−1 level 0.92 eV too high (28%). Against 46 measured levels of main-group defects in bulk crystals, placed in the middle of such stacks' channels, HSE06 gave a value for 43, and was 0.13 eV off on average (7% of the gap). That missed our marks, but beat predicting no change between like cases. Against 24 measured levels of transition metals placed likewise, HSE06 was 0.18 eV off on average (13% of the gap). That passed our check. Against 9 measured levels in insulators, which are less surely assigned, HSE06 gave a value for 7, and was 0.54 eV off on average (8% of the insulator's calculated gap), mostly too low. That missed our marks, but beat predicting no change between like cases. Against 36 measured valence offsets at insulators, HSE06 was 0.73 eV off on average (36% of their size), mostly too low. That missed our marks, but beat predicting no change between like cases. HSE06's isotropic hyperfine couplings were a median of 22% from 9 measured ones. That missed our marks, but beat predicting no change between like cases. For Si₃N₄ on the polar faces of Al₀.₂₅Ga₀.₇₅N, the HSE06 barrier for holes from Al₀.₂₅Ga₀.₇₅N into amorphous Si₃N₄, at its (0001) face, is 0.83 eV (19% of the latter layer's calculated gap) under one laboratory's measurement. For Si₃N₄ on the polar faces of Al₀.₂₅Ga₀.₇₅N, the HSE06 barrier for electrons from Al₀.₂₅Ga₀.₇₅N into amorphous Si₃N₄, at its (0001) face, is 0.70 eV (94%) over one laboratory's measurement. At the nitride's K centre (a dangling bond on Si with three N behind it), HSE06 had the neutral's spin on that Si, as measured, at 6 of 6 sites, and the measured negative U at 2 of 6 sites (with no value at 1). The mean of its two levels was 1.22 eV too low (27% of the gap). This is no independent check. "}], "members": [{"member": "0%: a dangling bond on Ga, backed by three N, with GaN", "note": "At mid-gap HSE06 has the charge +1 when bare, and 0 with the passivant. Bare: In HSE06's charge −1 every held start rebonded, so that the defect left the site at which it was made, or spread into the glass. A level to a charge that stayed includes that rearrangement, which needn't be undone when the carrier returns.", "HSE06": 0.6, "HISS": 0.56, "r²SCAN": 0.46}, {"member": "25%: a dangling bond on Ga, backed by three N, with Al₀.₂₅Ga₀.₇₅N", "note": "At mid-gap HSE06 has the charge +1 when bare, and 0 with the passivant. Bare: In HSE06's charge −1 every held start rebonded, so that the defect left the site at which it was made, or spread into the glass. A level to a charge that stayed includes that rearrangement, which needn't be undone when the carrier returns.", "HSE06": 0.49, "HISS": 0.46, "r²SCAN": 0.32}], "agreement": {"margin": 0.05, "all methods": {"on_each_member's_sign": {"agree": 2, "disagree": 0}, "on_each_pair's_order": {"agree": 1, "disagree": 0}}, "HISS against HSE06": {"on_each_member's_sign": {"agree": 2, "disagree": 0}, "on_each_pair's_order": {"agree": 1, "disagree": 0}, "mean_difference": -0.035, "mean_absolute_difference_as_percent_of_the_mean_size": 6.4, "mean_absolute_difference_in_changes_between_members_as_percent_of_their_mean_size": 9.1}, "r²SCAN against HSE06": {"on_each_member's_sign": {"agree": 2, "disagree": 0}, "on_each_pair's_order": {"agree": 1, "disagree": 0}, "mean_difference": -0.155, "mean_absolute_difference_as_percent_of_the_mean_size": 28.4, "mean_absolute_difference_in_changes_between_members_as_percent_of_their_mean_size": 27.3}}}]}